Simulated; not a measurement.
{"formula": "Cs2NaUCl6", "space_group": "Fm-3m", "property": "dielectric response", "method": {"name": "r²SCAN+U (U = 1 eV on uranium) finite displacements for the vibrations and the Born charges, by forces and Berry phases, and HSE06 perturbation theory for the electronic permittivity, at 0 K, in its magnetic order", "program": "dft", "known_error": "In our tests of this method on magnetic insulators in which HSE06 gave a value, most of them with a U, the electronic permittivity was typically 5% from the measured one (12 crystals, whose mean errors reached 10%), and the static one typically 7% (15, many measured at room temperature, whose mean errors reached 21%)."}, "notes": ["Perturbation theory here doesn't take r²SCAN with spin, so the electronic permittivity is HSE06's, on the same structure.", "The indices and the reflectance, at normal incidence, hold well below the gap and above the vibrations, and the polarisability is by Clausius and Mossotti's relation.", "Tensors have x along a and y in the plane of a and b, and a Born tensor is that of the atom at its site's listed position, with a row for each direction of the field.", "The listed frequencies are harmonic, at Γ and transverse, with each degenerate set given once, and a negative one is imaginary. Stability away from Γ wasn't calculated.", "The values leave out spin–orbit coupling.", "The remaining notes are on the crystal's structure and ground state.", "The ground state's moments on uranium are the spins alone, without the orbital moments that spin–orbit coupling brings. The real moments on uranium, and their order, may be quite different, or they may vanish.", "In our tests on UO₂, CeO₂ and CeF₃, the gap in r²SCAN+U was about 1 to 3 eV too narrow (against the measured gaps in Chen and Kaltsoyannis, J. Phys. Chem. C 126, 11426, 2022; Lukens et al., Chemical Science, 2023; and Itoh et al., Journal of Luminescence, 2009).", "With spin–orbit coupling a gap in r²SCAN+U is usually too narrow, so it needn't be nearer the real one than the gap without.", "r²SCAN+U can choose the wrong magnetic order, or give one to a crystal that really has none."], "caution": "Some of these results are doubtful; see the notes after them.", "values": {"static_permittivity": null, "electronic_permittivity": 2.65, "ionic_permittivity": null, "refractive_index": 1.63, "principal_refractive_indices": [1.627, 1.627, 1.627], "birefringence": 0.0, "reflectance_below_the_gap": 0.057, "electronic_polarisability_Å3_per_formula_unit": 27.9, "static_permittivity_tensor": null, "electronic_permittivity_tensor": [[2.65, 0, 0], [0, 2.65, 0], [0, 0, 2.65]], "born_charges_e": [{"site": "Cs", "mean": 1.3}, {"site": "Na", "mean": 1.3}, {"site": "U", "mean": 3.34}, {"site": "Cl", "mean": -1.2, "tensor": [[-1.91, 0, 0], [0, -0.85, 0], [0, 0, -0.85]]}], "infrared_active_frequencies_cm-1": [39, 83, 171, 239], "permittivity_that_each_adds": null, "other_optical_frequencies_cm-1": [-27, 36, 58, 105, 225, 279], "highest_polar_longitudinal_frequency_cm-1": 274}, "structure": {"cell": {"a": 10.972}, "sites": [["Cs", "8c", 0.25, 0.25, 0.25], ["Na", "4a", 0, 0, 0], ["U", "4b", 0.5, 0.5, 0.5], ["Cl", "24e", 0.2495, 0, 0]], "relaxed_in": "r²SCAN+U (U = 1 eV on uranium)", "starting_structure": "a calculated one from the Materials Project"}, "ground_state": {"method": "r²SCAN+U", "program": "dft", "energy_above_hull_meV_per_atom": 0, "magnetic_order": "ferromagnetic", "kind_of_order_is_decided_in_this_method": false}, "notes_on_the_results": {"notes": ["The static permittivity is too unsure to count as a result. A vibration at Γ is imaginary, at 27i cm⁻¹, so in r²SCAN+U the crystal would distort, unless zero-point motion or heat holds it. The ions' response holds only at a minimum. Moving the atoms along the vibration at 27i cm⁻¹ would lower the space group to I4/m, R-3 or C2/m, or further, depending on how its components are combined. As calculated, the static permittivity would be 10.2.", "The lowest optical vibration's kinetic energy is 100% Cl, and the highest one's 100% Cl.", "The structure's symmetry forbids piezoelectricity.", "For comparison, the crystal was relaxed again and calculated wholly in PBEsol, with a U of 4 eV on uranium. Its volume there is 2.0% smaller. Its gap on the k-mesh is then 3.01 eV. That gives a mean electronic permittivity of 2.85 and no firm static one, with the lowest vibration at 39i cm⁻¹. That relaxation, and any run in PBEsol with phonons or Berry phases, count in this record's times, but not in its values.", "The remaining notes are on the crystal's structure and ground state.", "The magnetic order is undecided, since the lowest states are too close to rank with confidence. The spins lie 7.8 Å or more apart and hardly couple, so they would be paramagnetic at all but the lowest temperatures.", "The gap depends on the order: in r²SCAN+U and on the same k-points, another state, with opposed spins and no net moment, has a gap that is 0.11 eV wider."]}, "run_times": {"this_property": ["r²SCAN+U finite-difference Γ-point phonons with their ground state (10 atoms, 4×4×4 k-mesh, spin-polarised): 3.2 min on 16 vCPUs (Intel Xeon).", "r²SCAN+U single point with Berry-phase polarisation, 7 runs (10 atoms, 4×4×4 k-mesh, spin-polarised): 76 s to 4.2 min each on 4 vCPUs (Intel Xeon), summing to 16 min.", "HSE06 single point (10 atoms, 16 k-points, spin-polarised): 26 s on 16 vCPUs (AMD EPYC).", "HSE06 DFPT permittivity and Born charges with their ground state (10 atoms, 16 k-points, spin-polarised): 2.2 min on 32 vCPUs (Intel Xeon).", "PBEsol+U single point, 6 runs (10 atoms, spin-polarised): from 4 s (16 k-points, light settings) to 18 s (5×5×5 k-mesh) on 4 vCPUs (AMD EPYC), summing to 56 s.", "PBEsol+U search for the lowest filling of the orbitals, 2 runs (10 atoms, 2×2×2 k-mesh, spin-polarised, light settings): 6 to 54 s each on 4 vCPUs (AMD EPYC).", "PBEsol+U relaxation (10 atoms, 3×3×3 k-mesh, spin-polarised, 6 steps): 32 s on 4 vCPUs (AMD EPYC).", "PBEsol+U single point with band energies, 2 runs (10 atoms, 5×5×5 k-mesh, spin-polarised): 15 s (bands at 5 k-points) and 21 s (bands at 21 k-points) on 4 vCPUs (AMD EPYC).", "PBEsol+U DFPT Γ-point phonons, permittivity and Born charges with their ground state (10 atoms, 3×3×3 k-mesh, 4×4×4 k-mesh for the field's response in a reduced basis, 8×8×8 k-mesh for the sum of the electric susceptibility, spin-polarised): 1.7 min on 16 vCPUs (Intel Xeon).", "Together these used 3.9 vCPU-hours."]}}